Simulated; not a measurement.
{"step": "SiF2CH3* → CH3* + SiF2*", "face": "C49-TiSi₂(021)", "about": "Part of a network of reactions for the thermal atomic layer deposition of TiSi2 on itself. The slab was cut from the crystal at rev-vdW-DF2's lattice (a = 3.537, b = 13.585, c = 3.572 Å), and is 8.6 Å thick, with its lowest 56% of atoms held and Si outermost. In rev-vdW-DF2 it had the lowest surface energy, by only 0.1%, of 34 endings of 9 low-index faces that aren't polar, each in its smallest cell, at chemical potentials midway between those of the film's equilibria with its two neighbouring solids. In rev-vdW-DF2's tests of this slab with Cl, CO and an adatom, a finer k-mesh than the energies' moved an energy of adsorption by up to 0.010 eV (0.7%), a wider cell (where the site was the same) by 0.01 eV (0.8%), and more held layers by 0.04 eV (3.3%), where the percentages are of those energies' mean size. By rev-vdW-DF2's static energies this ending would take up more Si even at the film's Si-poor limit, so a lone fragment here binds to a face that would probably be partly covered. The solid TiSi2 of a cycle's reactions is the usual form, against which this one's static energy is -0.015 eV an atom in rev-vdW-DF2. The film is taken to be this form of the crystal, though it may grow in another, or be amorphous.", "method": "Plane-wave PAW DFT in our DFT code. rev-vdW-DF2 made the structures and vibrations, from starts that learned potentials proposed, and r²SCAN+rVV10, optB88-vdW and RPBE are single points on those structures. optB88-vdW is close kin to rev-vdW-DF2, so their agreement shows little, and RPBE has no dispersion, so it binds large fragments too weakly. A star marks what is adsorbed. Each fragment is alone in its cell on a clean face, where a film that grows is crowded and rough. Energies are electronic, with no zero-point energy unless they say so. The slab is Ti30Si60, with its lowest 50 atoms held, in a cell of 1.36 nm² by 25 Å, with a dipole correction. Its k-mesh is 2×2 shifted for structures and 3×3 for energies, which are extrapolated from a Gaussian smearing of 0.2 eV. Each energy had a search for lower electronic states. rev-vdW-DF2's also tested for a magnet, and the other methods have spin only where it found one. Wavenumbers are with the slab held still, so by the reduced mass the stretch of a bond to one of its atoms is too low, by up to about half where that atom is much the lighter. Reactants and products are each at their lowest found, and apart, from runs that aren't among those timed here. Atoms count as bonded within 1.22 times the sum of their covalent radii plus 0.1 Å, and hollows of different stacking aren't told apart.", "search": "The learned potential PET-MAD began 18 scans and 40 guesses with the bonds half made, and refined the lowest, which it also tried at 24 other places. Another learned potential climbed from 32 copies of the lowest tops. DFT tried 3 of the lowest paths, and a lower one may exist. Moves between sites and conformers are taken to be faster than the step. One calculator jumped between all these structures, which is the likely cause of any warning on its trajectory's energy.", "known_errors": ["Against 15 barriers of small molecules on Ru, Rh, Ir and NiAl, derived from measurements (three are those of functionals that match molecular beams, one of them RPBE), the mean absolute error was 0.41 eV (46% of the mean size) in rev-vdW-DF2, 0.50 (55%) in r²SCAN+rVV10, 0.35 (39%) in optB88-vdW and 0.16 (18%) in RPBE. On average rev-vdW-DF2 put the 7 from the gas 0.56 eV (77%) too low, the 5 splittings on the surface 0.29 eV (31%) too low and the 3 recombinations 0.28 eV (22%) too high. In rev-vdW-DF2, 29 differences between them of over 0.2 eV (0.87 on average) were 58% off, and 86% had the right sign. So rev-vdW-DF2 missed our pass mark (0.2 eV and 25%, with differences under 50% off and 85% right in sign). RPBE met it. Trends between faces are barely tested. No measured case had a halogen, a precursor or a large ligand, or was on Mo or a silicide.", "A random 162 steps were searched again on PET-MAD alone, about three times as hard and from another seed. In rev-vdW-DF2 its top was over 0.1 eV lower (about 14% of a typical barrier) in 24, and that much higher in 11. Only 10 of the lower ones were converged saddles that lead to the products, and those were at most 0.5 eV lower.", "As a test of the program alone, VASP made r²SCAN+rVV10 single points on the same structures for 1099 steps of smaller fragments without spin. Its barriers differed from our DFT code's by a mean 0.004 eV (0.6% of their mean size), and by at most 0.03."], "outcome": "The top is a saddle that was converged on DFT's forces, with a negative curvature along its mode. DFT relaxations from its two sides gave the structures before and after it. Those could stop at 0.05 eV/Å, so either may be a shelf and no true minimum.", "top_above_the_reactants_eV": {"rev-vdW-DF2": 1.19, "r²SCAN+rVV10": 1.29, "optB88-vdW": 1.29, "RPBE": 1.26, "range": "0.10 eV, 8% of their mean size (0.10 eV without RPBE)"}, "reaction_energy_eV": {"rev-vdW-DF2": -0.18, "r²SCAN+rVV10": -0.26, "optB88-vdW": -0.06, "RPBE": -0.04, "range": "0.22 eV, 163% of their mean size (0.20 eV without RPBE)", "signs": "agree"}, "rates": {"about": "By transition-state theory, at kT/h over the highest in free energy of the top and the two sides, with no tunnelling, diffusion or count of equivalent paths. Where two fragments meet, a constant is per site, and is to be multiplied by both coverages. The adsorbate's atoms vibrate harmonically on a rigid slab, with imaginary modes and those under 50 cm⁻¹ raised to that, which understates the entropy of what is loosely bound.", "°C": [200, 300, 400], "forward": {"rev-vdW-DF2_zero_point_change_to_the_top_eV": -0.04, "rev-vdW-DF2_prefactor_over_the_top_at_300_°C_per_s": "1.4e+12", "log10_rate_constant_per_s": {"rev-vdW-DF2": [-0.1, 2.0, 3.6], "r²SCAN+rVV10": [-1.2, 1.1, 2.8], "optB88-vdW": [-1.1, 1.2, 2.9], "RPBE": [-0.9, 1.4, 3.1], "range": [1.1, 0.9, 0.8], "range_without_RPBE": [1.1, 0.9, 0.8]}}, "backward": {"rev-vdW-DF2_zero_point_change_to_the_top_eV": -0.02, "rev-vdW-DF2_prefactor_over_the_top_at_300_°C_per_s": "6.6e+12", "log10_rate_constant_per_s": {"rev-vdW-DF2": [-1.6, 1.0, 2.8], "r²SCAN+rVV10": [-3.6, -0.7, 1.3], "optB88-vdW": [-1.4, 1.1, 2.9], "RPBE": [-0.9, 1.5, 3.2], "range": [2.7, 2.2, 1.9], "range_without_RPBE": [2.2, 1.8, 1.6]}}}, "in_rev-vdW-DF2": {"apart": {"SiF2CH3*": "Si to 1 Si", "CH3*": "C to 1 Si; H to 1 Ti", "SiF2*": "Si to 2 Si"}, "along_the_path": {"before": {"eV_against_the_top_on_the_structures_mesh": -1.11, "parting_C1–Si5_Å": 1.85, "bonded": "Si to 1 Si"}, "top": {"eV_against_the_top_on_the_structures_mesh": 0.0, "parting_C1–Si5_Å": 2.13, "bonded": "C to 1 Si; Si to 1 Si and 1 Ti"}, "after": {"eV_against_the_top_on_the_structures_mesh": -0.82, "parting_C1–Si5_Å": 3.4, "bonded": "C to 1 Si; Si to 1 Si and 1 Ti"}}, "at_the_top": {"bonds_to_the_slab_Å": {"C1–Si(s)": [2.26], "Si5–Si(s)": [2.46], "Si5–Ti(s)": [2.57]}, "own_bonds_Å": {"C1–H2": 1.1, "C1–H3": 1.11, "C1–H4": 1.1, "C1–Si5": 2.13, "Si5–F6": 1.62, "Si5–F7": 1.62}, "bader_charge_e": -0.49, "bader_charges_e": {"C1": -0.71, "H2": 0.05, "H3": 0.07, "H4": 0.04, "Si5": 1.79, "F6": -0.86, "F7": -0.88}, "work_function_eV": {"clean": 4.95, "with_it": 4.96}, "d_band_centre_of_the_bonded_atoms_when_clean_eV": 1.01, "largest_move_of_a_slab_atom_Å": 0.12, "wavenumbers_cm-1": "213i 55 83 106 131 153 181 239 298 370 388 620 694 781 824 1196 1364 1389 2913 2970 3039", "structure_Å": "C1 0.00 0.00 2.30; H2 1.10 -0.03 2.23; H3 -0.21 -0.65 3.17; H4 -0.31 1.03 2.51; Si5 -1.71 -0.92 1.43; F6 -2.70 -0.24 2.52; F7 -1.47 -2.39 2.08; Si(s) 0.23 -0.29 0.07; Ti(s) -2.12 -0.46 -1.06"}}, "run_times": ["a search for a fragment's poses with the learned potential PET-MAD (97 atoms): 887 s on 16 vCPUs (Intel Xeon).", "a search for a step's saddles with the learned potential PET-MAD (97 atoms): 1,348 s on 16 vCPUs (AMD EPYC).", "rev-vdW-DF2 search for a saddle and its ends in our DFT code, with the learned potential PET-MAD choosing the steps (97 atoms): 1,041 s on 16 vCPUs (Intel Xeon).", "rev-vdW-DF2 relaxation of a slab in our DFT code (90 atoms): 52 s on 16 vCPUs (Intel Xeon).", "rev-vdW-DF2 single point on a slab in our DFT code, with a search for lower electronic states, 3 runs (90 to 97 atoms): 31 to 537 s each on 16 vCPUs (AMD EPYC, Intel Xeon).", "r²SCAN+rVV10 single point on a slab in our DFT code, with a search for lower electronic states, 2 runs (90 to 97 atoms): 119 to 211 s each on 16 vCPUs (AMD EPYC).", "optB88-vdW single point on a slab in our DFT code, with a search for lower electronic states, 2 runs (90 to 97 atoms): 33 to 98 s each on 16 vCPUs (AMD EPYC).", "RPBE single point on a slab in our DFT code, with a search for lower electronic states, 2 runs (90 to 97 atoms): 44 to 58 s each on 16 vCPUs (AMD EPYC, Intel Xeon).", "searches for saddles and their ends with a learned potential, and not DFT (97 atoms): 25 s on one shared H100.", "rev-vdW-DF2 force constants of an adsorbate by finite differences in our DFT code, 2 runs (97 atoms): 463 to 713 s each on 16 vCPUs (Intel Xeon)."]}